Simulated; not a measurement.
{"formula": "Rb3Am(PO4)2", "space_group": "P-3m1", "property": "orbital make-up of the electronic states", "method": {"name": "r²SCAN, with Löwdin's projections of the states", "program": "our DFT code", "known_error": "In our tests on 61 crystals, our DFT code and VASP agreed within 0.05 eV on a centre and 1 point on a share nine times in ten, but another choice of orbitals often changes a share by 10 to 60% of itself, and typically moves a centre by 0.1 eV, or by 0.3 for an early metal's d and 0.7 for a metal's p."}, "notes": ["Our DFT code projects the states on free atoms' orbitals, made orthogonal by Löwdin's method, and our own script averages over energy, so counts and shares are approximate.", "A shell's centre is the mean energy of the middle 80% of its filled states, over all its element's atoms, and its marks are the means around their 10% and 90% points. Its count includes its share of the bonds, so a formally empty shell has one too.", "What a shell has below the lowest energy that is counted, as in the 2s bands of N, O and F, is left out, so its count can be short.", "Energies are from the valence-band top, and states are counted down to −12 eV, or −17 for Rb 4p. A shell may have gaps between its marks, so its centre is a mean and needn't be a level. Weight in a distant band can pull a mark far out, and the centre too.", "In reality the 5f states of Am are much changed by spin–orbit coupling and by correlation, which are left out, so their figures are only a rough guide.", "The shares of the highest filled and the lowest empty state are means over any states that are degenerate with them. Those within 0.3 eV can differ, since a flatter band nearby can outweigh that state.", "The rest of the states lies in shells that aren't named, such as most elements' outer s, or in no orbital, as between the atoms. Most metals' empty p shells aren't projected on, so their neighbours' counts and shares take in part of that weight.", "The d shell of Am is wide enough to take in part of the neighbours' states, so its weight in the filled states can be too high.", "These states are calculated without spin–orbit coupling, which would split Rb 4p.", "The remaining notes are on the crystal's structure and ground state.", "Nearly all the compounds of Am from which the hull is built are copies of like elements' compounds, so a missing competing phase is likelier than usual.", "A partly filled 5f shell has several states in r²SCAN, and a calculation can end in one that is up to 0.1 eV per atom above the lowest, with another gap and another ranking of the magnetic orders. In our tests against measurement, r²SCAN bound trivalent americium too weakly, by about 0.8 eV for each Am atom, and tetravalent by 0.4. So it can make americium divalent where it really isn't.", "The ground state's moments on americium are the spins alone, without the orbital moments that spin–orbit coupling brings. In trivalent americium, the usual kind, the orbital moment cancels the spin, so americium may really have no moment.", "r²SCAN puts the filled 5f levels of americium too high and the empty ones too low, so the real gap may be much wider than r²SCAN's, as it was by 1.5 to 2 eV in our tests of three dioxides.", "With spin–orbit coupling a gap in r²SCAN is usually too narrow, so it needn't be nearer the real one than the gap without.", "r²SCAN can choose the wrong magnetic order, or give one to a crystal that really has none."], "caution": "The crystal's structure or ground state is in some doubt; see the notes after the results.", "values": {"filled_shells": {"Rb 4p": {"electrons_per_atom": 6.0, "centre_eV": -10.76, "lower_mark_eV": -11.2, "upper_mark_eV": -10.4}, "Am 6d": {"electrons_per_atom": 1.3, "centre_eV": -5.43, "lower_mark_eV": -9.6, "upper_mark_eV": -2.7}, "Am 5f": {"electrons_per_atom": 6.2, "centre_eV": -0.55, "lower_mark_eV": -2.3, "upper_mark_eV": 0.0}, "P 3p": {"electrons_per_atom": 1.1, "centre_eV": -6.3, "lower_mark_eV": -7.5, "upper_mark_eV": -4.3}, "O 2p": {"electrons_per_atom": 5.0, "centre_eV": -4.03, "lower_mark_eV": -7.3, "upper_mark_eV": -2.0}}, "shares_within_0.3_eV_of_the_valence_band_top_percent": {"Am 5f": 88, "O 2p": 9, "the rest": 2}, "shares_within_0.3_eV_of_the_conduction_band_bottom_percent": {"Am 5f": 89, "O 2p": 9, "the rest": 2}, "shares_of_the_highest_filled_state_percent": {"Am 5f": 87, "O 2p": 11, "the rest": 2}, "shares_of_the_lowest_empty_state_percent": {"Am 5f": 89, "O 2p": 7, "P 3p": 1, "the rest": 3}}, "structure": {"cell": {"a": 5.843, "c": 7.995}, "sites": [["Rb", "1a", 0, 0, 0], ["Rb", "2d", "1/3", "2/3", 0.2634], ["Am", "1b", 0, 0, 0.5], ["P", "2d", "1/3", "2/3", 0.7362], ["O", "2d", "1/3", "2/3", 0.9249], ["O", "6i", 0.1893, 0.8107, 0.6674]], "relaxed_in": "r²SCAN", "starting_structure": "a guess, made by putting other elements into another crystal's structure, with its cell estimated from like compounds, by learned potentials and a fit to DFT's volumes"}, "ground_state": {"method": "r²SCAN", "program": "our DFT code", "energy_above_hull_meV_per_atom": 0, "magnetic_order": "antiferromagnetic", "kind_of_order_is_decided_in_this_method": false}, "notes_on_the_results": {"notes": ["The highest energy at which Rb 4p holds most of the states is −10.47 eV, and the next band begins 1.05 eV above that.", "The remaining notes are on the crystal's structure and ground state.", "The magnetic order is undecided, since the lowest states are too close to rank with confidence.", "The gap depends on the order: in r²SCAN and on the same k-points, another state, with a net moment of 6.0 μB per formula unit, has a gap that is 0.09 eV narrower."]}, "run_times": {"this_property": ["Our DFT code, r²SCAN single point with density of states (28 atoms, 60 k-points, 420-point k-mesh for the density of states, spin-polarised): 4.0 min on 16 vCPUs (Intel Xeon)."]}}